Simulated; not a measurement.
{"formula": "Cs(NH3)2Cl", "space_group": "C2/c", "property": "spin–orbit splittings at the band edges", "method": {"name": "r²SCAN with spin–orbit coupling", "program": "dft", "known_error": "In our tests on 11 semiconductors with no atom heavier than tellurium, r²SCAN's split-off energies were typically 5% under the measured ones (in Carrier and Wei, arXiv:cond-mat/0403409), while its gaps are usually too narrow, and its spin splittings have had only one test against measurement (Sakano et al., arXiv:1205.3005)."}, "notes": ["The bands, and so the gap, were made self-consistent with spin–orbit coupling, with no atom moved.", "The crystal has an inversion, which with time reversal keeps every level twofold, so no band's spins are split.", "The remaining notes are on the crystal's structure and ground state.", "The gap in r²SCAN+rVV10 is typically 20 to 30% too narrow, by our tests."], "values": {"r²SCAN_gap_without_the_coupling_eV": 5.06, "r²SCAN_gap_with_the_coupling_eV": 5.05, "valence_top_at": "Γ", "conduction_bottom_at": "Γ", "valence_spin_splitting_meV": 0, "valence_spin_splitting_coefficient_α_eV_Å": 0, "conduction_spin_splitting_meV": 0, "conduction_spin_splitting_coefficient_α_eV_Å": 0}, "structure": {"cell": {"a": 6.958, "b": 12.644, "c": 6.49, "beta": 113.22}, "sites": [["Cs", "4e", 0, 0.2114, 0.25], ["N", "8f", 0.2405, 0.0673, 0.7087], ["H", "8f", 0.0865, 0.0502, 0.6612], ["H", "8f", 0.1834, 0.503, 0.2795], ["H", "8f", 0.21, 0.4041, 0.1315], ["Cl", "4e", 0, 0.6735, 0.25]], "relaxed_in": "r²SCAN+rVV10", "starting_structure": "a calculated one from the Alexandria database"}, "ground_state": {"method": "r²SCAN+rVV10", "program": "dft", "energy_above_hull_meV_per_atom": 27, "magnetic_order": "none"}, "notes_on_the_results": {"notes": ["Without the coupling, neither edge is a threefold level that lies clear of the other bands, so no split-off energy is given."]}, "run_times": {"this_property": ["r²SCAN single point (20 atoms, 36 k-points): 5 s on 4 vCPUs (AMD EPYC).", "r²SCAN single point (20 atoms, 135 k-points): 9 s on 16 vCPUs (Intel Xeon).", "r²SCAN single point with band energies (20 atoms, 36 k-points, bands at 98 k-points): 8 s on 16 vCPUs (Intel Xeon).", "r²SCAN single point with band energies (20 atoms, 36 k-points, bands at 6 k-points): 4 s on 4 vCPUs (AMD EPYC).", "r²SCAN+SOC single point with band energies (20 atoms, 36 k-points, with a search for the band edges over many further k-points): 10 s on 16 vCPUs (Intel Xeon).", "Together these used 7.8 vCPU-minutes."]}}